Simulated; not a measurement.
{"formula": "Ba2P7Br", "space_group": "P2_1/m", "property": "surface energy and band edges", "of": {"face": "(0 0 1)", "termination": "P, with P at 0.50 Å and Ba at 1.15 Å beneath it as cut"}, "method": {"name": "r²SCAN+rVV10 on a slab, with HSE06 for the band edges that are marked so", "program": "dft", "known_error": "In our tests on ten faces, ionisation energies were on average 0.4 eV off in HSE06 and 0.8 in r²SCAN, and up to 1.1 and 1.7 too low (MgO), and seven faces' affinities 0.3 and 0.4 eV off on average, and up to 0.9 and 1.2; the surface energy is untested."}, "notes": ["The cut breaks 9.2 Ba–P (3.36 to 3.40 Å) bonds per nm², for the two new faces together.", "The slab is bare and stoichiometric. A learned potential (PET-OMat) chose its cut and starting positions, from which r²SCAN+rVV10 relaxed it, with its middle held. A reconstruction may have been missed.", "The remaining notes are on the crystal's structure and ground state.", "The gap in r²SCAN+rVV10 is typically 20 to 30% too narrow, by our tests."], "structure": {"cell": {"a": 6.323, "b": 6.851, "c": 11.892, "beta": 95.88}, "sites": [["Ba", "2e", 0.0666, 0.25, 0.352], ["Ba", "2e", 0.2869, 0.25, 0.9543], ["P", "2e", 0.4921, 0.25, 0.551], ["P", "2e", 0.8313, 0.25, 0.5929], ["P", "2e", 0.8328, 0.25, 0.7767], ["P", "4f", 0.3588, 0.079, 0.687], ["P", "4f", 0.3735, 0.5045, 0.1961], ["Br", "2e", 0.8459, 0.25, 0.0853]], "relaxed_in": "r²SCAN+rVV10", "starting_structure": "a calculated one from the Materials Project", "slab": {"atoms": 40, "thickness_A": 23.7, "surface_cell": {"a": 6.32, "b": 6.85, "gamma": 90.0}}}, "values": {"surface_energy_J_per_m2": 0.38, "ionisation_energy_eV": 4.63, "electron_affinity_eV": 2.92, "ionisation_energy_hse06_eV": 4.85, "electron_affinity_hse06_eV": 2.68, "gap_at_face_eV": 1.71, "tensile_surface_stress_averaged_over_directions_N_per_m": 0.3, "outer_atoms_move_out_from_slab_middle_A": {"P": 0.05}}, "ground_state": {"method": "r²SCAN+rVV10", "program": "dft", "energy_above_hull_meV_per_atom": 0, "magnetic_order": "none"}, "run_times": {"this_property": ["The learned potential PET-OMat, first guess at the structure, which DFT may not use (20 atoms): 11 s on 4 vCPUs (AMD EPYC).", "The learned potential PET-OMat, screening and relaxations of candidate slabs, 3 runs (at most 128 atoms): from 69 s (1 face) to 5.1 min (14 faces) on 16 vCPUs, summing to 7.6 min.", "r²SCAN+rVV10 relaxation in a fixed cell, 8 runs (cell with vacuum): from 12 s (20 atoms, 9 k-points, 5 steps) to 42 s (60 atoms, 6 k-points, 7 steps) on 16 vCPUs (AMD EPYC), summing to 3.2 min.", "r²SCAN+rVV10 single point, 4 runs (20 atoms): from 12 s (4 k-points, cell with vacuum) to 21 s (12 k-points, cell with vacuum) on 4 vCPUs (AMD EPYC), summing to 64 s.", "r²SCAN+rVV10 single point, 11 runs: from 5 s (20 atoms, 36 k-points) to 24 s (60 atoms, 8 k-points, cell with vacuum) on 16 vCPUs (AMD EPYC), summing to 2.9 min.", "r²SCAN+rVV10 single point with band energies, 4 runs (cell with vacuum): from 41 s (40 atoms, 12 k-points, bands at 16 k-points) to 51 s (60 atoms, 8 k-points, bands at 17 k-points) on 16 vCPUs, summing to 3.2 min.", "r²SCAN+rVV10 single point with band energies, 2 runs (20 atoms, bands at 1 k-point): 12 s (18 k-points) and 13 s (24 k-points) on 4 vCPUs (AMD EPYC).", "HSE06 single point with band energies (20 atoms, 24 k-points, bands at 3 k-points): 19 s on 32 vCPUs (Intel Xeon).", "HSE06 single point, 4 runs (4 k-points, cell with vacuum): from 13 s (20 atoms) to 57 s (40 atoms) on 16 vCPUs (AMD EPYC), summing to 2.7 min.", "Together these used 5.5 vCPU-hours.", "These runs were for 4 cuts of its faces together."]}}